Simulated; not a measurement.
{"what": "the N 1s and Ga 2p XPS lines at a defect", "defect": "interstitial H", "place": "5.3 Å into the GaN from interface 1, the Ga face, (0001), of GaN under Al₀.₂₅Ga₀.₇₅N", "stack": "Al₀.₂₅Ga₀.₇₅N on GaN(0001)", "series": ["XPS lines: interstitial H in a stack of Al₀.₂₅Ga₀.₇₅N on GaN(0001), by its depth at interface 2, the N face, (000-1), of GaN against Al₀.₂₅Ga₀.₇₅N"], "model": "The clean cell has 320 atoms and is 12.7 × 11.0 Å in the plane. It repeats 13 Å of GaN and 13 Å of Al₀.₂₅Ga₀.₇₅N, with no vacuum. The cell is a coherent (0001) superlattice of 13 Å of GaN and 13 Å of Al₀.₂₅Ga₀.₇₅N, with GaN's r²SCAN lattice constant in the plane (a = 3.184 Å). The Al₀.₂₅Ga₀.₇₅N is stretched by 0.7%. An alloy is ordered, so that each site's four neighbours have their sublattice's mean composition, and its band edges differ somewhat from a random one's. The stack has no carriers to screen its interfaces' polarisation charges, so each layer has a field, and there is no electron gas. It was built from the ideal lattices, and r²SCAN relaxed its atoms and its period.", "method": "XPS binding energies by ΔSCF in VASP 6.6.1, with plane waves to 420 eV and PAW potentials, in the screened hybrid HSE06, the meta-GGA r²SCAN and the GGA PBEsol, each self-consistent. A binding energy is the total energy with one core electron taken from one atom, less the ground state's, with the atoms held. The valence electrons relax about the hole. The hole is spherical and has no spin, and the other core electrons are frozen, so there are no multiplets, spin–orbit splittings, satellites or widths. The structures were relaxed beforehand in our DFT code's HSE06. The runs have the one k-point (¼, ¼, ¼). The electron leaves the cell, and the hole's periodic images are removed by this study's own solution of Komsa and Pasquarello's model, with the layers' calculated optical permittivities. That leaves a lone hole at its nearest interface, with the thick layer on each side going on for ever, and with any layer of under 8.5 Å between them as it is. No layer has free carriers. The defect has the lowest form that a search found near its site, from starts that were built by rule or proposed by learned potentials. It's named as it was built, and its bonds show what it became. Only a few of the added and near atoms have a hole. Most near ones were picked for a bond to an added atom or for the largest change of their potential in our DFT code, so they aren't typical. Each charge has the spin that a search for lower electronic states found in our DFT code, and keeps it with the hole. Of the charges that stayed at the defect, those given are up to three that HSE06 has lowest as the Fermi level crosses the gap of GaN, with the one at its top, and the neutral one of a bare O vacancy. None under −4 was tried, and those over +4 only for some impurities and added protons. The defect's own images are removed by that model too, with static permittivities, and its cell is lined up with the clean stack at the far atoms. The PAW files are Al_GW, Ga_d, H and N. VASP's warning from BRMIX comes once, as a charged cell's run starts from neutral atoms' densities, and is harmless there. Where mixing didn't settle, a run went on by direct minimisation, and any error from FEXCP is that first try's.", "known_errors": "Against measurements, this study's HSE06 values (r²SCAN's at metals) were off on average by 0.32 eV (28.4%) in 55 shifts of atoms at interfaces or defects (with the right sign in 50 of the 51 of 0.3 eV or more), 0.33 eV (12.1%) in 16 shifts between layers (with the right sign in 16 of the 16 of 0.3 eV or more) and 0.42 eV (42% of a typical shift of 1 eV) in 38 lines counted from another element's or from a metal's Fermi level. Our marks are 25% with nine right signs in ten for each of the first two groups, and 0.5 eV for the third. By those, the first misses. Without GeO₂'s values, whose miss led us to change Ge's PAW file, the first group was 0.29 eV (26.6%) off, and the first misses. 49 more measured values have no calculated one. A measured peak's assignment to a bonding is itself often inferred, and some were measured on another shell, as Ga's and Ge's 3d. Of the shifts in the first two groups, Ga's 6 were 0.39 eV (55%) off, too small. As a test of the frozen core, HSE06's shifts between gas molecules were set against all-electron ΔSCF in PySCF: N 1s was, on average over 5 shifts, 0.07 eV (2%) off; Ga 2p was, on average over 2 shifts, 0.08 eV (5%) too large. In r²SCAN, a cell of twice the area moved six shifts in three clean stacks by up to 0.04 eV (4% of a shift of 1 eV), and a 4 × 4 mesh of k-points by up to 0.01. A shift between two layers includes this model's interface dipole. Its error can only be judged from the band offsets, which have the functional's own error too. Over this study's defects the size checks average 0.02, 0.03 and 0.07 eV at charges 0, ±1 and ±2 (about 9, 3 and 6% of the initial-state changes), though far-reaching forms have none. At ±3 and ±4, where few have one, the correction for the defect's images averages 0.4 eV (25%). No higher charge has one, so those are the least sure. ", "conventions": "A shift is positive where the binding energy is higher, and counts from a layer's mean line in the clean stack: N 1s and Ga 2p from that of the GaN. A mean line is that of the layer's regular inner atoms, with their mean initial state and the mean screening of up to three of them. A shift's initial-state part is that of the core's Kohn–Sham level in the ground state, and its final-state part is the rest, which comes from how the hole is screened. Each binding energy is calculated as a difference from the same line in a gas, and put on an absolute scale by the measured N 1s at 405.56 eV in NH₃ (as given in Huang, J. Chem. Theory Comput., 20, 7990, 2024). A shift uses no measured value. The valence edge of GaN is its bulk's, at the layer's middle in the clean stack, in each functional's own bands, and a crystal's includes spin–orbit coupling. Its distance from this cell's last filled level is our DFT code's, with r²SCAN's for PBEsol. A measurement from the Fermi level is higher by that level's height over the edge. An IAO charge is an atom's charge in our DFT code's intrinsic atomic orbitals, in HSE06, without the hole. Atoms keep their numbers in the clean stack. A depth counts from the plane that divides two layers, which an interface's own atoms can lie on either side of. Interface 1 is the Ga face, (0001), of GaN under Al₀.₂₅Ga₀.₇₅N. Interface 2 is the N face, (000-1), of GaN against Al₀.₂₅Ga₀.₇₅N. Added atoms follow the last. A change is an atom's binding energy with the defect, less its own in the clean stack. Places in Å count from the defect's centre, with z across the layers. A size check is what a cell of twice the area, relaxed again, would add to a line's initial-state part, going by the potential at that atom in our DFT code's HSE06. The values don't include it.", "mean_lines_of_the_clean_stack": [{"line": "Ga 2p", "layer": "GaN", "inner_atoms": 48, "of_which_a_hole_counts_in_the_mean": 1, "shift_eV": "the zero", "Ga 2p binding energy from the valence edge of GaN, less that of gaseous GaCl₃ from the vacuum, eV": {"HSE06": -11.14, "r²SCAN": -10.56, "PBEsol": -10.24}, "standard_deviation_of_their_initial_state_shifts_in_PBEsol_eV": 0.02, "slope_of_the_layer's_initial_state_shifts_along_z_in_PBEsol_eV_per_nm": 0.08, "part of the line that is screening by the other layers, in the continuum model, eV": 0.0}, {"line": "N 1s", "layer": "GaN", "inner_atoms": 48, "of_which_a_hole_counts_in_the_mean": 1, "shift_eV": "the zero", "N 1s binding energy from the valence edge of GaN, eV": {"HSE06": 395.25, "r²SCAN": 395.71, "PBEsol": 396.17}, "standard_deviation_of_their_initial_state_shifts_in_PBEsol_eV": 0.02, "slope_of_the_layer's_initial_state_shifts_along_z_in_PBEsol_eV_per_nm": 0.08, "part of the line that is screening by the other layers, in the continuum model, eV": 0.0}, {"line": "Ga 2p", "layer": "Al₀.₂₅Ga₀.₇₅N", "inner_atoms": 36, "of_which_a_hole_counts_in_the_mean": 1, "shift_eV": {"HSE06": 0.1, "r²SCAN": 0.1, "PBEsol": 0.1}, "Ga 2p binding energy from the valence edge of GaN, less that of gaseous GaCl₃ from the vacuum, eV": {"HSE06": -11.04, "r²SCAN": -10.46, "PBEsol": -10.14}, "standard_deviation_of_their_initial_state_shifts_in_PBEsol_eV": 0.02, "slope_of_the_layer's_initial_state_shifts_along_z_in_PBEsol_eV_per_nm": -0.09, "part of the line that is screening by the other layers, in the continuum model, eV": 0.0}, {"line": "N 1s", "layer": "Al₀.₂₅Ga₀.₇₅N", "inner_atoms": 48, "of_which_a_hole_counts_in_the_mean": 1, "shift_eV": {"HSE06": -0.06, "r²SCAN": -0.05, "PBEsol": -0.06}, "N 1s binding energy from the valence edge of GaN, eV": {"HSE06": 395.19, "r²SCAN": 395.66, "PBEsol": 396.1}, "standard_deviation_of_their_initial_state_shifts_in_PBEsol_eV": 0.03, "slope_of_the_layer's_initial_state_shifts_along_z_in_PBEsol_eV_per_nm": -0.09, "part of the line that is screening by the other layers, in the continuum model, eV": 0.0}], "the_same_atoms_in_the_clean_stack": [{"atom": "N75", "place": "6.2 Å into the GaN from interface 2", "bonds_angstrom": {"Ga87": 1.945, "Ga96": 1.945, "Ga83": 1.945, "Ga59": 1.957}, "iao_charge": -0.85, "N 1s shift, eV": {"HSE06": 0.0, "r²SCAN": 0.0, "PBEsol": 0.0}, "parts_of_PBEsol's_shift_eV": {"initial_state": 0.0, "final_state": 0.0}}, {"atom": "Ga83", "place": "6.2 Å into the GaN from interface 1", "bonds_angstrom": {"N79": 1.945, "N75": 1.945, "N71": 1.946, "N99": 1.958}, "iao_charge": 0.85, "Ga 2p shift, eV": {"HSE06": 0.01, "r²SCAN": 0.01, "PBEsol": 0.0}, "parts_of_PBEsol's_shift_eV": {"initial_state": 0.01, "final_state": -0.01}}, {"atom": "Ga59", "place": "4.2 Å into the GaN from interface 2", "bonds_angstrom": {"N35": 1.944, "N39": 1.946, "N48": 1.946, "N75": 1.957}, "iao_charge": 0.85, "Ga 2p shift, eV": {"HSE06": -0.02, "r²SCAN": -0.02, "PBEsol": -0.02}, "parts_of_PBEsol's_shift_eV": {"initial_state": -0.02, "final_state": 0.0}}], "with_the_defect": [{"charge": "+1", "net_spin_moment_mu_B": 0, "Fermi levels at which our DFT code's HSE06 has it lowest of the charges that stayed at the defect, in eV over the valence edge of GaN where that layer comes nearest, in a gap of 3.21 eV": [0.0, 2.86], "place": "5.4 Å into the GaN from interface 2", "new_bonds_angstrom": {"N75–H321": 1.0}, "broken_bonds_angstrom": {"Ga59–N75": 2.96}, "atoms_with_a_hole": [{"atom": "N75", "which": "bonded to the added H", "place": "6.4 Å into the GaN from interface 2", "bonds_angstrom": {"H321": 1.005, "Ga87": 1.954, "Ga96": 1.954, "Ga83": 1.954}, "iao_charge": -0.79, "N 1s shift, eV": {"HSE06": 1.26, "r²SCAN": 1.25, "PBEsol": 1.08}, "parts_of_PBEsol's_shift_eV": {"initial_state": 0.71, "final_state": 0.37}, "change_eV": {"HSE06": 1.27, "r²SCAN": 1.25, "PBEsol": 1.08}, "parts_of_PBEsol's_change_eV": {"initial_state": 0.71, "final_state": 0.37}, "size_check_eV": 0.03}, {"atom": "Ga83", "which": "2.4 Å from the defect's centre", "place": "6.1 Å into the GaN from interface 1", "bonds_angstrom": {"N99": 1.93, "N79": 1.936, "N71": 1.936, "N75": 1.954}, "iao_charge": 0.87, "Ga 2p shift, eV": {"HSE06": 0.42, "r²SCAN": 0.4, "PBEsol": 0.37}, "parts_of_PBEsol's_shift_eV": {"initial_state": 0.35, "final_state": 0.02}, "change_eV": {"HSE06": 0.41, "r²SCAN": 0.39, "PBEsol": 0.37}, "parts_of_PBEsol's_change_eV": {"initial_state": 0.35, "final_state": 0.02}, "size_check_eV": 0.03}, {"atom": "Ga59", "which": "2.0 Å from the defect's centre", "place": "3.5 Å into the GaN from interface 2", "bonds_angstrom": {"N39": 1.88, "N48": 1.88, "N35": 1.881}, "bond_angles_degrees": [120, 120, 120], "iao_charge": 0.86, "Ga 2p shift, eV": {"HSE06": 1.13, "r²SCAN": 1.08, "PBEsol": 1.03}, "parts_of_PBEsol's_shift_eV": {"initial_state": 1.16, "final_state": -0.13}, "change_eV": {"HSE06": 1.15, "r²SCAN": 1.1, "PBEsol": 1.05}, "parts_of_PBEsol's_change_eV": {"initial_state": 1.18, "final_state": -0.13}, "size_check_eV": 0.03}], "near_atoms_angstrom": {"H321": [0.0, 0.0, 0.0], "N75": [0.0, -0.02, 1.0], "Ga59": [0.0, -0.03, -1.95], "Ga83": [0.0, 1.88, 1.46], "Ga87": [1.64, -0.97, 1.46], "Ga96": [-1.65, -0.97, 1.46], "N35": [0.0, 1.85, -1.89], "N39": [1.63, -0.96, -1.91], "N48": [-1.63, -0.96, -1.91], "N71": [1.59, 2.73, 0.75], "N79": [-1.59, 2.73, 0.75], "N67": [3.18, -0.02, 0.75], "N68": [-3.18, -0.02, 0.75], "N78": [1.59, -2.77, 0.75], "N69": [-1.59, -2.77, 0.75], "Ga55": [1.6, 2.74, -1.2], "Ga63": [-1.6, 2.74, -1.2]}, "PBEsol's initial-state changes of the near atoms' lines, with no hole, eV": {"N75 1s": 0.71, "Ga59 2p": 1.18, "Ga83 2p": 0.35, "Ga87 2p": 0.35, "Ga96 2p": 0.35, "N35 1s": 0.57, "N39 1s": 0.57, "N48 1s": 0.57, "N71 1s": 0.32, "N79 1s": 0.32, "N67 1s": 0.32, "N68 1s": 0.32, "N78 1s": 0.32, "N69 1s": 0.32, "Ga55 2p": 0.33, "Ga63 2p": 0.33}}, {"charge": "−1", "net_spin_moment_mu_B": 0, "Fermi levels at which our DFT code's HSE06 has it lowest of the charges that stayed at the defect, in eV over the valence edge of GaN where that layer comes nearest, in a gap of 3.21 eV": [2.87, 3.21], "place": "5.5 Å into the GaN from interface 1", "new_bonds_angstrom": {"Ga83–H321": 1.83, "Ga87–H321": 1.84, "Ga91–H321": 1.84}, "atoms_with_a_hole": [{"atom": "N75", "which": "2.4 Å from the defect's centre", "place": "6.1 Å into the GaN from interface 2", "bonds_angstrom": {"Ga96": 1.905, "Ga59": 1.915, "Ga87": 1.97, "Ga83": 1.972}, "iao_charge": -0.87, "N 1s shift, eV": {"HSE06": -0.81, "r²SCAN": -0.79, "PBEsol": -0.75}, "parts_of_PBEsol's_shift_eV": {"initial_state": -0.72, "final_state": -0.03}, "change_eV": {"HSE06": -0.81, "r²SCAN": -0.79, "PBEsol": -0.75}, "parts_of_PBEsol's_change_eV": {"initial_state": -0.72, "final_state": -0.03}, "size_check_eV": -0.01}, {"atom": "Ga83", "which": "bonded to the added H", "place": "6.1 Å into the GaN from interface 1", "bonds_angstrom": {"H321": 1.832, "N75": 1.972, "N71": 1.972, "N99": 1.993, "N79": 2.029}, "iao_charge": 0.83, "Ga 2p shift, eV": {"HSE06": -0.69, "r²SCAN": -0.69, "PBEsol": -0.66}, "parts_of_PBEsol's_shift_eV": {"initial_state": -0.64, "final_state": -0.02}, "change_eV": {"HSE06": -0.7, "r²SCAN": -0.69, "PBEsol": -0.66}, "parts_of_PBEsol's_change_eV": {"initial_state": -0.65, "final_state": -0.01}, "size_check_eV": -0.01}, {"atom": "Ga59", "which": "3.8 Å from the defect's centre", "place": "4.2 Å into the GaN from interface 2", "bonds_angstrom": {"N75": 1.915, "N35": 1.949, "N48": 1.951, "N39": 1.951}, "iao_charge": 0.85, "Ga 2p shift, eV": {"HSE06": -0.48, "r²SCAN": -0.46, "PBEsol": -0.44}, "parts_of_PBEsol's_shift_eV": {"initial_state": -0.43, "final_state": -0.01}, "change_eV": {"HSE06": -0.46, "r²SCAN": -0.44, "PBEsol": -0.42}, "parts_of_PBEsol's_change_eV": {"initial_state": -0.41, "final_state": -0.01}, "size_check_eV": -0.01}], "near_atoms_angstrom": {"H321": [0.0, 0.0, 0.0], "Ga83": [-1.48, 0.86, -0.65], "Ga87": [0.0, -1.72, -0.65], "Ga91": [1.49, 0.86, -0.65], "N107": [1.64, 0.94, 1.33], "N99": [-1.63, 0.94, 1.34], "N103": [0.0, -1.89, 1.33], "N67": [1.66, -0.96, -1.39], "N75": [-1.66, -0.96, -1.39], "N71": [0.0, 1.92, -1.39], "Ga119": [0.0, 1.82, 1.91], "Ga115": [1.58, -0.92, 1.91], "Ga123": [-1.58, -0.92, 1.91], "Ga96": [-3.2, -1.85, -0.7], "Ga95": [3.2, -1.85, -0.7], "Ga93": [0.0, 3.7, -0.7], "Ga51": [1.61, -0.93, -3.3], "Ga59": [-1.6, -0.93, -3.3]}, "PBEsol's initial-state changes of the near atoms' lines, with no hole, eV": {"Ga83 2p": -0.65, "Ga87 2p": -0.65, "Ga91 2p": -0.65, "N107 1s": -0.49, "N99 1s": -0.49, "N103 1s": -0.49, "N67 1s": -0.72, "N75 1s": -0.72, "N71 1s": -0.71, "Ga119 2p": -0.32, "Ga115 2p": -0.31, "Ga123 2p": -0.31, "Ga96 2p": -0.41, "Ga95 2p": -0.41, "Ga93 2p": -0.4, "Ga51 2p": -0.41}}], "agreement_of_the_functionals_on_the_changes": {"margin": 0.1, "all methods": {"on_each_atom's_sign": {"agree": 6, "disagree": 0}, "on_each_pair's_order": {"agree": 13, "disagree": 0, "too_close_to_tell": 2}}, "r²SCAN against HSE06": {"on_each_atom's_sign": {"agree": 6, "disagree": 0}, "on_each_pair's_order": {"agree": 14, "disagree": 0, "too_close_to_tell": 1}, "mean_difference": -0.00667, "mean_absolute_difference_as_percent_of_the_mean_size": 2.9, "mean_absolute_difference_in_changes_between_atoms_as_percent_of_their_mean_size": 3.0}, "PBEsol against HSE06": {"on_each_atom's_sign": {"agree": 6, "disagree": 0}, "on_each_pair's_order": {"agree": 13, "disagree": 0, "too_close_to_tell": 2}, "mean_difference": -0.0317, "mean_absolute_difference_as_percent_of_the_mean_size": 9.8, "mean_absolute_difference_in_changes_between_atoms_as_percent_of_their_mean_size": 10.4}}, "median minutes for one hole on 32 CPUs, with each functional starting from the last one's orbitals": {"PBEsol": 10.8, "r²SCAN": 8.1, "HSE06": 114.8}, "run_times": ["single points of the ground state in VASP, in PBEsol, then r²SCAN, then HSE06, 3 runs (320 to 321 atoms): 8,126 to 9,010 s each on 32 vCPUs (AMD EPYC, Intel Xeon).", "single points with a core hole in VASP, in PBEsol, then r²SCAN, then HSE06, 13 runs (320 to 321 atoms): 4,978 to 10,123 s each on 32 vCPUs (AMD EPYC, Intel Xeon)."]}